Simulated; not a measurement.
{"formula": "Cu3Sn", "space_group": "Cmcm", "property": "relaxed structure and formation energy", "method": {"name": "r²SCAN", "program": "dft", "known_error": "On alloys and other crystals with few anions or none in our tests, it missed measured formation enthalpies by 0.05 eV per atom and volumes by 1.5% on average. Its competing phases and elements may have used one too. Put on one zero, their energies agreed within 0.13 meV per atom in nine of ten, but about one magnetic run in fifty ended in another state."}, "notes": ["A learned potential took the relaxation's first steps, and DFT finished it. No distortion of lower symmetry was looked for, except any that an order of spins or orbitals brings, so the crystal may be unstable against one.", "The values with spin–orbit coupling rest on a further run, with no atom moved. All the others leave it out.", "The hull is built from a list of measured and predicted phases of these elements, in the same method. Most of those were relaxed by a learned potential and then loosely by DFT, which in a few left the potential's cell as it was.", "In our tests the cohesive energies of 22 transition metals missed by 0.4 eV per atom on average, and a compound carries its elements' errors in proportion.", "The states at the Fermi level are averaged over about 0.1 eV.", "A label such as Cu1 counts that element's sites, in the structure's order.", "The formation energy is relative to fcc Cu and grey Sn.", "r²SCAN puts grey tin, the reference for Sn, about 0.1 eV per atom too far below white tin, the metal (against the real difference in Mehl et al., arXiv:2010.07168). So a metal's formation energy can be about 0.1 eV too high for each Sn atom, as our fit to measured intermetallics also finds, with a wide scatter. That changes its energy above the hull only where elemental Sn is a competing phase."], "values": {"formation_energy_eV_per_atom": 0.03, "energy_above_hull_meV_per_atom": 30, "cohesive_energy_eV_per_atom": 3.71, "band_gap_eV": 0.0, "states_at_fermi_level_per_eV_per_atom": 0.23, "unenhanced_sommerfeld_coefficient_mJ_per_K2_per_mol_of_atoms": 0.54, "density_g_per_cm3": 9.15, "volume_Å3_per_atom": 14.03, "magnetic_order": "none", "formation_energy_with_spin_orbit_eV_per_atom": 0.032, "band_gap_with_spin_orbit_eV": 0.0, "states_at_fermi_level_with_spin_orbit_per_eV_per_atom": 0.23, "dimensions_of_bonding": 3, "is_polar": false, "nearest_neighbours_Å": {"Cu–Cu": 2.55, "Cu–Sn": 2.7}, "neighbours": {"Cu1, Cu3 and Cu4": "8 Cu (6 at 2.55 to 2.62 and 2 at 2.96 to 2.97 Å) and 4 Sn at 2.73 to 2.76 Å [anticuboctahedron]", "Cu2": "8 Cu (2 at 2.57, 4 at 2.62 and 2 at 2.99 Å) and 4 Sn (2 at 2.74 and 2 at 2.76 Å) [anticuboctahedron]", "Cu5, Cu6, Cu7 and Cu8": "8 Cu at 2.55 to 2.99 Å and 4 Sn at 2.70 to 2.78 Å [anticuboctahedron]", "Sn1, Sn2, Sn3 and Sn4": "12 Cu at 2.70 to 2.78 Å [anticuboctahedron]"}, "shortest_distances_of_other_pairs_Å": {"Sn–Sn": 3.78}, "lowest_mixture_of_other_formulas": [{"formula": "Cu", "share_of_atoms": 0.75}, {"formula": "Sn", "share_of_atoms": 0.25}], "energy_above_that_mixture_meV_per_atom": 30}, "measured": ["Measured at 293 K: a = 5.518 Å, b = 38.234 Å and c = 4.333 Å (Müller and Lidin, Acta Crystallographica B, 2014; COD 2310773). The relaxed volume is 1.8% smaller. In the measured cell, the relaxed fractional coordinates put every atom within 0.06 Å of its measured place.", "The measured bulk modulus is 113.8 GPa, by the pulse-echo method (quoted by Ding et al., Crystals, 2021).", "The measured isotropic shear modulus is 46.7 GPa, by the pulse-echo method (quoted by Ding et al., Crystals, 2021).", "The measured isotropic Young's modulus is 123.2 GPa, by the pulse-echo method (quoted by Ding et al., Crystals, 2021).", "The measured isotropic Poisson's ratio is 0.32, by the pulse-echo method (quoted by Ding et al., Crystals, 2021).", "The measured hardness is 3.36 GPa, a Vickers hardness, at room temperature (quoted by Siewert et al., NIST's database for solder properties, 2002).", "The measured heat capacity is 25.21 J/(K·mol of atoms), at room temperature (quoted by Siewert et al., NIST's database for solder properties, 2002).", "Measured on Cu3Sn (phase not stated): band gap 0 eV (a metal, no gap).", "Measured on Cu3Sn (phase not stated): density 8.9 g/cm³ (298 K).", "Measured on Cu3Sn (ε): formation enthalpy -30 kJ/mol.", "Measured on SnCu3 (phase not stated): formation enthalpy -8 kcal/mol (298 K).", "Measured on Cu3Sn (orthorhombic Cu3Ti type, Pmmn): formation enthalpy -32.8 kJ/mol, or -0.085 eV/atom.", "Measured: volume 14.29 Å³/atom (293 K, diffraction)."], "structure": {"cell": {"a": 5.465, "b": 38.391, "c": 4.28}, "sites": [["Cu", "4c", 0, 0.0376, 0.25], ["Cu", "4c", 0, 0.1617, 0.25], ["Cu", "4c", 0, 0.2872, 0.25], ["Cu", "4c", 0, 0.4131, 0.25], ["Cu", "8g", 0.2373, 0.9805, 0.25], ["Cu", "8g", 0.2441, 0.6055, 0.25], ["Cu", "8g", 0.2463, 0.7307, 0.25], ["Cu", "8g", 0.2484, 0.8557, 0.25], ["Sn", "4c", 0, 0.5426, 0.25], ["Sn", "4c", 0, 0.6681, 0.25], ["Sn", "4c", 0, 0.793, 0.25], ["Sn", "4c", 0, 0.9171, 0.25]], "relaxed_in": "r²SCAN", "before_relaxation": {"source": "a measured one from the Crystallography Open Database", "space_group": "Cmcm", "cell": {"a": 5.518, "b": 38.234, "c": 4.333}, "sites": [["Cu", "4c", 0, 0.0387, 0.25], ["Cu", "4c", 0, 0.1632, 0.25], ["Cu", "4c", 0, 0.2884, 0.25], ["Cu", "4c", 0, 0.4141, 0.25], ["Cu", "8g", 0.2383, 0.9801, 0.25], ["Cu", "8g", 0.2468, 0.6052, 0.25], ["Cu", "8g", 0.2479, 0.7302, 0.25], ["Cu", "8g", 0.2488, 0.855, 0.25], ["Sn", "4c", 0, 0.5423, 0.25], ["Sn", "4c", 0, 0.6674, 0.25], ["Sn", "4c", 0, 0.7922, 0.25], ["Sn", "4c", 0, 0.9165, 0.25]]}}, "notes_on_the_results": {"notes": ["Another structure of this formula, one from the Materials Project in space group P6_3/mmc, lies 4 meV per atom below the crystal, which counts as a tie, and has nearly the same volume.", "No lower state came from starting with parallel spins."]}, "run_times": {"relaxation_and_ground_state": ["The learned potential PET-MAD, first guess at the structure, which DFT may not use (32 atoms): 12 s on 4 vCPUs (Intel Xeon).", "r²SCAN single point, 5 runs (32 atoms): from 16 s (70 k-points, light settings) to 30 s (70 k-points, spin-polarised, light settings) on 16 vCPUs (AMD EPYC), summing to 2.1 min.", "r²SCAN relaxation, 2 runs (32 atoms): 38 s (84 k-points, 5 steps) and 58 s (196 k-points, 4 steps) on 16 vCPUs (AMD EPYC).", "r²SCAN single point with band energies (32 atoms, 120 k-points, bands at 104 k-points): 57 s on 16 vCPUs (AMD EPYC).", "r²SCAN single point with density of states (32 atoms, 63 k-points, 504-point k-mesh for the density of states): 48 s on 16 vCPUs (AMD EPYC).", "r²SCAN+SOC single point with density of states (32 atoms, 63 k-points, 504-point k-mesh for the density of states): 3.2 min on 16 vCPUs (AMD EPYC).", "Together these used 2.3 vCPU-hours."]}}